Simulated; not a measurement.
{"formula": "Hf2Zr4Al3N3", "space_group": "C2/c", "property": "plasma frequency and Fermi velocity", "method": {"name": "r²SCAN", "program": "The DFT code and BoltzTraP2 26.3.1", "known_error": "In our tests on 28 metals, its plasma frequencies missed the measured ones by 13% in the median and were mostly too high, most of all in the magnets Fe and FeSn, at 1.7 and 2.6 times the measured."}, "notes": ["BoltzTraP2 interpolated the bands from 9042 irreducible k-points. The sums over the Fermi surface are at 300 K, without spin–orbit coupling. The plasma frequency is Drude's, unscreened. All electrons are taken to have one mean free path λ, which isn't calculated. Correlations that make electrons heavier are left out."], "caution": "Some of these results are doubtful; see the notes after them.", "values": {"plasma_frequency_eV": 3.5, "rms_fermi_velocity_1e5_m_per_s": 4.6, "resistivity_times_mean_free_path_1e-16_ohm_m2": 19.6, "lowest_plasma_frequency_eV": 3.11, "highest_plasma_frequency_eV": 3.69, "resistivity_times_mean_free_path_along_best_axis_1e-16_ohm_m2": 18.6, "resistivity_times_mean_free_path_along_worst_axis_1e-16_ohm_m2": 21.8}, "structure": {"cell": {"a": 9.67, "b": 5.584, "c": 14.701, "beta": 102.68}, "sites": [["Hf", "8f", 0.0554, 0.0842, 0.9135], ["Zr", "8f", 0.1136, 0.4184, 0.0906], ["Zr", "8f", 0.2189, 0.4158, 0.4094], ["Al", "4e", 0, 0.5984, 0.25], ["Al", "8f", 0.1591, 0.0759, 0.2496], ["N", "4c", 0.25, 0.25, 0], ["N", "8f", 0.0818, 0.2455, 0.5]], "relaxed_in": "r²SCAN", "starting_structure": "a calculated one from the Open Quantum Materials Database"}, "ground_state": {"method": "r²SCAN", "program": "dft", "energy_above_hull_meV_per_atom": 64, "magnetic_order": "none"}, "notes_on_the_results": {"notes": ["The plasma frequency is 3.69 eV along b, 3.68 along a and 3.11 normal to the ab plane, with a root mean square of 3.50. On their own k-mesh, these sums have 0.36 states per eV and atom at the Fermi level.", "The resistivity times λ is 18.6 × 10⁻¹⁶ Ω m² along b, 18.7 along a and 21.8 normal to the ab plane, with a harmonic mean of 19.6.", "These figures aren't quite converged: between the two densest k-meshes that were used, the lowest, the middle and the highest plasma frequency differ by 0.18, 0.09 and 0.08 eV, and their root mean square by 3%."]}, "run_times": {"this_property": ["r²SCAN single point with band energies, 20 runs (24 atoms, 120 k-points): from 33 s (bands at 61 k-points) to 4.3 min (bands at 1,130 k-points) on 16 vCPUs (Intel Xeon), summing to 50 min.", "BoltzTraP2, band interpolation and Boltzmann transport, 5 runs (24 atoms, 8 bands): from 3 s (61 irreducible k-points) to 44 s (3,094 irreducible k-points) on 4 vCPUs (Intel Xeon), summing to 63 s.", "BoltzTraP2, band interpolation and Boltzmann transport (24 atoms, 8 bands, 9,042 irreducible k-points): 3.1 min on 32 vCPUs (AMD EPYC).", "Together these used 15 vCPU-hours."]}}